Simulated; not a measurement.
{"formula": "La6AlSe5", "space_group": "C2/m", "property": "Bader charges", "method": {"name": "r²SCAN+rVV10, with Bader's analysis of the density", "program": "our DFT code", "known_error": "In our tests on over 100 crystals, our DFT code's and VASP's mean charges of an element differed by 0.01 e in the median, and by about 0.3 e at most, in perchlorates, where our DFT code's match a calculation with all the electrons."}, "notes": ["A Bader charge is not an oxidation state: in a salt it's usually smaller, and in an alloy it also counts how the atoms share the space.", "Our own script averages the atoms' charges, and gives any maximum of the density on a bond between two like atoms of a non-metal or metalloid to those atoms.", "Electrons between the atoms, as in an electride, count as an atom's unless the density has a maximum there."], "structure": {"cell": {"a": 7.529, "b": 13.051, "c": 7.525, "beta": 109.5}, "sites": [["La", "4i", 0.2497, 0, 0.7515], ["La", "8j", 0.2507, 0.334, 0.7506], ["Al", "2a", 0, 0, 0], ["Se", "2d", 0, 0.5, 0.5], ["Se", "4g", 0, 0.3333, 0], ["Se", "4h", 0, 0.1665, 0.5]], "relaxed_in": "r²SCAN+rVV10", "starting_structure": "a calculated one from the Alexandria database"}, "values": {"mean_charges_e": {"La": 1.5, "Al": -1.66, "Se": -1.47}, "mean_basin_volumes_Å3": {"La": 24.2, "Al": 36.5, "Se": 33.4}}, "ground_state": {"method": "r²SCAN+rVV10", "program": "our DFT code", "energy_above_hull_meV_per_atom": 33, "magnetic_order": "none"}, "run_times": {"this_property": ["Our DFT code, r²SCAN+rVV10 single point with Bader charges (12 atoms, 294 k-points): 28 s on 16 vCPUs (AMD EPYC)."]}}